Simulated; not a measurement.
{"formula": "ScRu2", "space_group": "P6_3/mmc", "property": "orbital make-up of the electronic states", "method": {"name": "r²SCAN, with Löwdin's projections of the states", "program": "our DFT code", "known_error": "In our tests on 61 crystals, our DFT code and VASP agreed within 0.05 eV on a centre and 1 point on a share nine times in ten, but another choice of orbitals often changes a share by 10 to 60% of itself, and typically moves a centre by 0.1 eV, or by 0.3 for an early metal's d and 0.7 for a metal's p."}, "notes": ["Our DFT code projects the states on free atoms' orbitals, made orthogonal by Löwdin's method, and our own script averages over energy, so counts and shares are approximate.", "A shell's centre is the mean energy of the middle 80% of its filled states, over all its element's atoms, and its marks are the means around their 10% and 90% points. Its count includes its share of the bonds, so a formally empty shell has one too.", "Energies are from the Fermi level, and states are counted down to −12 eV, or −17 for Sc 3d. A shell may have gaps between its marks, so its centre is a mean and needn't be a level. Weight in a distant band can pull a mark far out, and the centre too.", "Densities of states are of both spins, and are converged to about 5%, except beside narrow peaks and in dips. Those at the Fermi level are averaged over about 0.1 eV, so beside a steep edge they take in its tail.", "The rest of the states lies in shells that aren't named, such as most elements' outer s, or in no orbital, as between the atoms. Most metals' empty p shells aren't projected on, so their neighbours' counts and shares take in part of that weight.", "The d shell of Sc is wide enough to take in part of the neighbours' states, so its weight in the filled states and at the Fermi level can be too high."], "structure": {"cell": {"a": 5.096, "c": 8.607}, "sites": [["Sc", "4f", "1/3", "2/3", 0.0682], ["Ru", "2a", 0, 0, 0], ["Ru", "6h", 0.828, 0.656, 0.25]], "relaxed_in": "r²SCAN", "starting_structure": "a calculated one from the Materials Project"}, "values": {"filled_shells": {"Sc 3d": {"electrons_per_atom": 1.7, "centre_eV": -2.12, "lower_mark_eV": -4.3, "upper_mark_eV": -0.4}, "Ru 4d": {"electrons_per_atom": 7.3, "centre_eV": -2.82, "lower_mark_eV": -4.8, "upper_mark_eV": -0.6}}, "states_at_the_fermi_level_per_eV_per_atom": 1.01, "mean_states_per_eV_per_atom_in_ranges_from_the_fermi_level": {"−1.5 to 0 eV": 0.97, "−0.3 to 0 eV": 0.98, "0 to 0.3 eV": 0.94, "0 to 1.5 eV": 0.91}, "shares_at_the_fermi_level_percent": {"Ru 4d": 78, "Sc 3d": 14, "the rest": 8}, "states_at_the_fermi_level_per_eV_per_atom_of_its_element": {"Sc 3d": 0.43, "Ru 4d": 1.18}}, "ground_state": {"method": "r²SCAN", "program": "our DFT code", "energy_above_hull_meV_per_atom": 0, "magnetic_order": "none"}, "notes_on_the_results": {"notes": ["Within 1.5 eV of the Fermi level the density of states, per eV and atom and averaged over about 0.1 eV, is highest (1.45) at +1.20 eV. Within 1.5 eV of the Fermi level it is lowest (0.37) at +0.80 eV."]}, "run_times": {"this_property": ["Our DFT code, r²SCAN single point with density of states (12 atoms, 256 k-points, 1,800-point k-mesh for the density of states): 16 s on 16 vCPUs (AMD EPYC)."]}}